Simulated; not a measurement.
{"formula": "BaPdCuSn2", "space_group": "P4/nmm", "property": "Mössbauer parameters", "of": {"nucleus": "119Sn"}, "method": {"name": "r²SCAN", "program": "dft", "known_error": "In our tests its isomer shifts missed 27 measured ones by 0.12 mm/s on average, and its splittings were typically a quarter off, and too large for tin(II)."}, "notes": ["The parameters are for atoms at rest. Velocities are for the γ ray of 23.87 keV. The splitting has the sign of eQVzz, for the excited level's tabulated quadrupole moment Q of −132 mb (Stone, IAEA, INDC(NDS)-0833, 2021). A site's number counts its element's sites in the structure's order.", "The isomer shift is against CaSnO₃ or SnO₂, from the density at the nucleus by a straight line that is fitted to the measured shifts of 27 sites. How well it ranks similar crystals hasn't been tested.", "Spin–orbit coupling is left out, which can move the gradients at and beside Sn. In our tests it moved some heavy elements' by next to nothing, and Bi's in Bi₂Se₃ by over half."], "values": {"sites": {"Sn1": {"isomer_shift_mm_per_s": 1.97, "quadrupole_splitting_mm_per_s": 1.1, "Vzz_1e21_V_per_m2": -13.3, "asymmetry": 0, "Vzz_axis": "along c"}, "Sn2": {"isomer_shift_mm_per_s": 1.95, "quadrupole_splitting_mm_per_s": -0.34, "Vzz_1e21_V_per_m2": 4.15, "asymmetry": 0, "Vzz_axis": "along c (towards a neighbouring Pd)"}}, "mean_isomer_shift_mm_per_s": 1.96}, "structure": {"origin_choice": 2, "cell": {"a": 4.691, "c": 10.924}, "sites": [["Ba", "2c", 0.25, 0.25, 0.2423], ["Pd", "2c", 0.25, 0.25, 0.6287], ["Cu", "2a", 0.75, 0.25, 0], ["Sn", "2b", 0.75, 0.25, 0.5], ["Sn", "2c", 0.25, 0.25, 0.8824]], "relaxed_in": "r²SCAN", "starting_structure": "a calculated one from the Open Quantum Materials Database"}, "ground_state": {"method": "r²SCAN", "program": "dft", "energy_above_hull_meV_per_atom": 48, "magnetic_order": "none"}, "notes_on_the_results": {"notes": ["By Löwdin's projections, Sn1's valence shell holds 1.41 s and 2.65 p electrons, of which the p orbital along the axis of Vzz holds 1.00 electrons, and the two across it 0.82 each on average; Sn2's valence shell holds 1.47 s and 3.07 p electrons, of which the p orbital along the axis of Vzz holds 0.97 electrons, and the two across it 1.05 each on average. These counts move charge from anions to cations, so they compare only between sites with like neighbours, and to about 0.03 electron. In our tests an imbalance of under 0.2 electron followed the gradient poorly. In a few test crystals an s electron was worth about +3.6 mm/s of shift, and a p electron −0.4."]}, "run_times": {"this_property": ["r²SCAN single point with electric field gradients (10 atoms, 1,620 k-points): 20 s on 16 vCPUs (AMD EPYC).", "r²SCAN single point with electric field gradients (10 atoms, 768 k-points): 35 s on 4 vCPUs (AMD EPYC).", "r²SCAN single point (10 atoms, 384 k-points): 27 s on 4 vCPUs (AMD EPYC).", "Together these used 9.5 vCPU-minutes."]}}